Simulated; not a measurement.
{"formula": "La6SnP2Se3", "space_group": "C2/m", "property": "electric field gradients and quadrupole couplings", "method": {"name": "r²SCAN+rVV10", "program": "dft", "known_error": "In our tests on 74 crystals, 83 quadrupole couplings of various elements lay typically 10% from the measured ones, and within 25% four times in five, though small ones can be far off."}, "notes": ["The gradients are for atoms at rest. Vzz is the tensor's principal value of largest size. A coupling is the size of eQVzz/h, for the isotope's tabulated quadrupole moment Q (Stone, IAEA, INDC(NDS)-0833, 2021). A site's number counts its element's sites in the structure's order.", "Spin–orbit coupling is left out, which can move the gradients at and beside Sn. In our tests it moved some heavy elements' by next to nothing, and Bi's in Bi₂Se₃ by over half."], "caution": "Some of these results are doubtful; see the notes after them.", "structure": {"cell": {"a": 19.001, "b": 4.349, "c": 8.737, "beta": 103.4}, "sites": [["La", "4i", 0.1692, 0, 0.0964], ["La", "4i", 0.1706, 0, 0.5742], ["La", "4i", 0.4956, 0, 0.7418], ["Sn", "2a", 0, 0, 0], ["P", "4i", 0.3311, 0, 0.6634], ["Se", "2c", 0, 0, 0.5], ["Se", "4i", 0.3344, 0, 0.1686]], "relaxed_in": "r²SCAN+rVV10", "starting_structure": "a calculated one from the Alexandria database"}, "values": {"sites": {"La1": {"Vzz_1e21_V_per_m2": -4.15, "asymmetry": 0.0, "Vzz_axis": "along its bonds to Se and Sn", "isotope": "139La", "quadrupole_coupling_size_MHz": 20.7, "highest_NQR_line_MHz": 4.43}, "La2": {"Vzz_1e21_V_per_m2": 0.53, "asymmetry": 0.71, "Vzz_axis": "at 84° to its shortest bond (to P)", "isotope": "139La", "quadrupole_coupling_size_MHz": 2.62, "highest_NQR_line_MHz": 0.531}, "La3": {"Vzz_1e21_V_per_m2": 3.91, "asymmetry": 0.4, "Vzz_axis": "along its bonds to P and Se", "isotope": "139La", "quadrupole_coupling_size_MHz": 19.5, "highest_NQR_line_MHz": 4.11}, "Sn": {"Vzz_1e21_V_per_m2": -1.32, "asymmetry": 0.42}, "P": {"Vzz_1e21_V_per_m2": 0.57, "asymmetry": 0.57}, "Se1": {"Vzz_1e21_V_per_m2": -2.75, "asymmetry": 0.69}, "Se2": {"Vzz_1e21_V_per_m2": -2.02, "asymmetry": 0.11}}}, "ground_state": {"method": "r²SCAN+rVV10", "program": "dft", "energy_above_hull_meV_per_atom": 32, "magnetic_order": "none"}, "notes_on_the_results": {"notes": ["At La2, a coarser mesh of k-points changes the gradient by 5%.", "At Sn, P, Se1 and Se2, a coarser mesh of k-points may change the gradient by up to a quarter, or by 0.04 × 10²¹ V/m² where it is small."]}, "run_times": {"this_property": ["r²SCAN+rVV10 single point with electric field gradients, 2 runs (12 atoms): 22 s (288 k-points) and 40 s (600 k-points) on 16 vCPUs."]}}